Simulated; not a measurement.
{"formula": "GaSn4", "space_group": "C2/m", "property": "plasma frequency and Fermi velocity", "method": {"name": "r²SCAN", "program": "The DFT code and BoltzTraP2 26.3.1", "known_error": "In our tests on 28 metals, its plasma frequencies missed the measured ones by 13% in the median and were mostly too high, most of all in the magnets Fe and FeSn, at 1.7 and 2.6 times the measured."}, "notes": ["BoltzTraP2 interpolated the bands from 13984 irreducible k-points. The sums over the Fermi surface are at 300 K, without spin–orbit coupling. The plasma frequency is Drude's, unscreened. All electrons are taken to have one mean free path λ, which isn't calculated. Correlations that make electrons heavier are left out.", "The remaining notes are on the crystal's structure and ground state.", "r²SCAN puts grey tin, the reference for Sn, about 0.1 eV per atom too far below white tin, the metal (against the real difference in Mehl et al., arXiv:2010.07168). So a metal's formation energy can be about 0.1 eV too high for each Sn atom, as our fit to measured intermetallics also finds, with a wide scatter. That changes its energy above the hull only where elemental Sn is a competing phase."], "caution": "The crystal's structure or ground state is in some doubt; see the notes after the results.", "values": {"plasma_frequency_eV": 7.11, "rms_fermi_velocity_1e5_m_per_s": 10.2, "resistivity_times_mean_free_path_1e-16_ohm_m2": 10.5, "lowest_plasma_frequency_eV": 6.26, "highest_plasma_frequency_eV": 7.71, "resistivity_times_mean_free_path_along_best_axis_1e-16_ohm_m2": 9.05, "resistivity_times_mean_free_path_along_worst_axis_1e-16_ohm_m2": 13.1}, "structure": {"cell": {"a": 9.032, "b": 8.463, "c": 8.233, "beta": 124.34}, "sites": [["Ga", "4g", 0, 0.1611, 0], ["Sn", "4i", 0.206, 0, 0.4293], ["Sn", "4i", 0.2965, 0, 0.8645], ["Sn", "8j", 0.0734, 0.3067, 0.7219]], "relaxed_in": "r²SCAN", "starting_structure": "a calculated one from the Alexandria database"}, "ground_state": {"method": "r²SCAN", "program": "dft", "energy_above_hull_meV_per_atom": 227, "magnetic_order": "none"}, "notes_on_the_results": {"notes": ["The plasma frequency is 7.71 eV at 10° from c, 7.29 along b and 6.26 at 10° from the normal to the bc plane, with a root mean square of 7.11. On their own k-mesh, these sums have 0.48 states per eV and atom at the Fermi level.", "The resistivity times λ is 9.05 × 10⁻¹⁶ Ω m² at 12° from c, 10.1 along b and 13.1 at 12° from the normal to the bc plane, with a harmonic mean of 10.5.", "The remaining notes are on the crystal's structure and ground state.", "Started from a learned potential's guess instead, DFT relaxes the crystal into another form, with space group C2/m and 26.23 Å³ per atom, which is 17 meV per atom lower, and which the energy above the hull doesn't count."]}, "run_times": {"this_property": ["r²SCAN single point with band energies, 19 runs (10 atoms, 180 k-points): from 11 s (bands at 89 k-points) to 1.8 min (bands at 1,998 k-points) on 16 vCPUs, summing to 16 min.", "BoltzTraP2, band interpolation and Boltzmann transport, 4 runs (10 atoms, 8 bands): from 14 s (632 irreducible k-points) to 22 s (1,764 irreducible k-points) on 4 vCPUs (AMD EPYC), summing to 66 s.", "BoltzTraP2, band interpolation and Boltzmann transport, 2 runs (10 atoms, 8 bands): 57 s (4,666 irreducible k-points) and 11 min (13,984 irreducible k-points) on 32 vCPUs.", "Together these used 11 vCPU-hours."]}}